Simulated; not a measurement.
{"formula": "BaIn2As", "space_group": "P4mm", "property": "orbital make-up of the electronic states", "method": {"name": "r²SCAN+rVV10, with Löwdin's projections of the states", "program": "our DFT code", "known_error": "In our tests on 61 crystals, our DFT code and VASP agreed within 0.05 eV on a centre and 1 point on a share nine times in ten, but another choice of orbitals often changes a share by 10 to 60% of itself, and typically moves a centre by 0.1 eV, or by 0.3 for an early metal's d and 0.7 for a metal's p."}, "notes": ["Our DFT code projects the states on free atoms' orbitals, made orthogonal by Löwdin's method, and our own script averages over energy, so counts and shares are approximate.", "A shell's centre is the mean energy of the middle 80% of its filled states, over all its element's atoms, and its marks are the means around their 10% and 90% points. Its count includes its share of the bonds, so a formally empty shell has one too.", "Energies are from the Fermi level, and states are counted down to −17 eV. A shell may have gaps between its marks, so its centre is a mean and needn't be a level. Weight in a distant band can pull a mark far out, and the centre too.", "Densities of states are of both spins, and are converged to about 5%, except beside narrow peaks and in dips. Those at the Fermi level are averaged over about 0.1 eV, so beside a steep edge they take in its tail.", "The rest of the states lies in shells that aren't named, such as most elements' outer s, or in no orbital, as between the atoms. Most metals' empty p shells aren't projected on, so their neighbours' counts and shares take in part of that weight.", "The empty d shell of Ba is projected on for the shares, and not for the counts.", "The d shell of Ba is wide enough to take in part of the neighbours' states, so its weight at the Fermi level can be too high.", "These states are calculated without spin–orbit coupling, which would split Ba 5p and In 5p."], "structure": {"cell": {"a": 4.392, "c": 6.238}, "sites": [["Ba", "1a", 0, 0, 0], ["In", "2c", 0.5, 0, 0.4713], ["As", "1b", 0.5, 0.5, 0.7921]], "relaxed_in": "r²SCAN+rVV10", "starting_structure": "a calculated one from the Alexandria database"}, "values": {"filled_shells": {"Ba 5p": {"electrons_per_atom": 6.0, "centre_eV": -13.99, "lower_mark_eV": -14.2, "upper_mark_eV": -13.4}, "In 5s": {"electrons_per_atom": 1.4, "centre_eV": -4.97, "lower_mark_eV": -8.1, "upper_mark_eV": -1.2}, "In 5p": {"electrons_per_atom": 1.9, "centre_eV": null, "lower_mark_eV": null, "upper_mark_eV": -0.9}, "As 4s": {"electrons_per_atom": 1.7, "centre_eV": -10.6, "lower_mark_eV": -12.1, "upper_mark_eV": -6.6}, "As 4p": {"electrons_per_atom": 4.1, "centre_eV": -2.64, "lower_mark_eV": -5.8, "upper_mark_eV": -1.2}}, "states_at_the_fermi_level_per_eV_per_atom": 0.22, "mean_states_per_eV_per_atom_in_ranges_from_the_fermi_level": {"−1.5 to 0 eV": 0.33, "−0.3 to 0 eV": 0.19, "0 to 0.3 eV": 0.28, "0 to 1.5 eV": 0.48}, "shares_at_the_fermi_level_percent": {"In 5p": 46, "Ba 5d": 26, "As 4p": 16, "In 5s": 7, "As 4s": 1, "the rest": 4}, "states_at_the_fermi_level_per_eV_per_atom_of_its_element": {"Ba 5d": 0.22, "In 5s": 0.031, "In 5p": 0.2, "As 4s": 0.01, "As 4p": 0.14}}, "ground_state": {"method": "r²SCAN+rVV10", "program": "our DFT code", "energy_above_hull_meV_per_atom": 105, "magnetic_order": "none"}, "notes_on_the_results": {"notes": ["Part of In 5p lies far down, among the s bands, which pull its lower mark down to −9.9 eV, and can pull its centre too, which comes out at −3.45 eV, so neither is given as a value.", "Within 1.5 eV of the Fermi level the density of states, per eV and atom and averaged over about 0.1 eV, is highest (0.96) at +1.35 eV. Within 1.5 eV of the Fermi level it is lowest (0.16) at −0.45 eV."]}, "run_times": {"this_property": ["Our DFT code, r²SCAN+rVV10 single point with density of states, 2 runs (4 atoms, 384 k-points, 2,475-point k-mesh for the density of states): 36 to 40 s each on 4 vCPUs (AMD EPYC).", "Of these, the runs added for the analysis of the shells (methods run: r²SCAN+rVV10) used 2.7 vCPU-minutes.", "Of these, the runs added for the analysis of the Fermi level (methods run: r²SCAN+rVV10) used 2.4 vCPU-minutes.", "A calculation may also rest on runs that weren't added for it."]}}